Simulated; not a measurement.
{"formula": "CaPd(CO3)2", "space_group": "R-3", "property": "orbital make-up of the electronic states", "method": {"name": "r²SCAN, with Löwdin's projections of the states", "program": "our DFT code", "known_error": "In our tests on 61 crystals, our DFT code and VASP agreed within 0.05 eV on a centre and 1 point on a share nine times in ten, but another choice of orbitals often changes a share by 10 to 60% of itself, and typically moves a centre by 0.1 eV, or by 0.3 for an early metal's d and 0.7 for a metal's p."}, "notes": ["Our DFT code projects the states on free atoms' orbitals, made orthogonal by Löwdin's method, and our own script averages over energy, so counts and shares are approximate.", "A shell's centre is the mean energy of the middle 80% of its filled states, over all its element's atoms, and its marks are the means around their 10% and 90% points. Its count includes its share of the bonds, so a formally empty shell has one too.", "What a shell has below the lowest energy that is counted, as in the 2s bands of N, O and F, is left out, so its count can be short.", "Energies are from the valence-band top, and states are counted down to −12 eV. A shell may have gaps between its marks, so its centre is a mean and needn't be a level. Weight in a distant band can pull a mark far out, and the centre too.", "The shares of the highest filled and the lowest empty state are means over any states that are degenerate with them. Those within 0.3 eV can differ, since a flatter band nearby can outweigh that state.", "The rest of the states lies in shells that aren't named, such as most elements' outer s, or in no orbital, as between the atoms. Most metals' empty p shells aren't projected on, so their neighbours' counts and shares take in part of that weight.", "The empty d shell of Ca is projected on for the shares, and not for the counts.", "The d shell of Ca is wide enough to take in part of the neighbours' states, so its weight in the filled states can be too high.", "The remaining notes are on the crystal's structure and ground state.", "r²SCAN can choose the wrong magnetic order, or give one to a crystal that really has none."], "caution": "The crystal's structure or ground state is in some doubt; see the notes after the results.", "structure": {"cell": {"a": 4.931, "c": 16.272}, "sites": [["Ca", "3a", 0, 0, 0], ["Pd", "3b", 0, 0, 0.5], ["C", "6c", 0, 0, 0.245], ["O", "18f", 0.0064, 0.2638, 0.2461]], "relaxed_in": "r²SCAN", "starting_structure": "a calculated one from the Alexandria database"}, "values": {"filled_shells": {"Pd 4d": {"electrons_per_atom": 8.5, "centre_eV": -1.94, "lower_mark_eV": -4.9, "upper_mark_eV": -0.5}, "C 2p": {"electrons_per_atom": 1.4, "centre_eV": -6.93, "lower_mark_eV": -7.5, "upper_mark_eV": -5.4}, "O 2p": {"electrons_per_atom": 4.8, "centre_eV": -4.14, "lower_mark_eV": -8.0, "upper_mark_eV": -1.3}}, "shares_within_0.3_eV_of_the_valence_band_top_percent": {"O 2p": 52, "Pd 4d": 42, "Ca 3d": 1, "C 2p": 1, "the rest": 4}, "shares_within_0.3_eV_of_the_conduction_band_bottom_percent": {"Pd 4d": 68, "O 2p": 24, "C 2p": 2, "Ca 3d": 1, "the rest": 5}, "shares_of_the_highest_filled_state_percent": {"O 2p": 63, "Pd 4d": 32, "Ca 3d": 1, "C 2p": 1, "the rest": 3}, "shares_of_the_lowest_empty_state_percent": {"Pd 4d": 62, "O 2p": 27, "C 2p": 4, "Ca 3d": 1, "the rest": 5}}, "ground_state": {"method": "r²SCAN", "program": "our DFT code", "energy_above_hull_meV_per_atom": 45, "magnetic_order": "antiferromagnetic", "kind_of_order_is_decided_in_this_method": false}, "notes_on_the_results": {"notes": ["The remaining notes are on the crystal's structure and ground state.", "The magnetic order is undecided, since the lowest states are too close to rank with confidence.", "The gap depends on the order: in r²SCAN and on the same k-points, another state, with a net moment of 2.0 μB per formula unit, has a gap that is 0.11 eV narrower.", "Without a U, the gap in r²SCAN of a compound with moments on an open d shell can be several times too narrow."]}, "run_times": {"this_property": ["Our DFT code, r²SCAN single point with density of states, 2 runs (20 atoms, 6×6×6 k-mesh, 13×13×13 k-mesh for the density of states, spin-polarised): 40 to 45 s each on 16 vCPUs (AMD EPYC).", "Of these, the runs added for the analysis of the shells (methods run: r²SCAN) used 12 vCPU-minutes.", "Of these, the runs added for the analysis of the band edges (methods run: r²SCAN) used 11 vCPU-minutes.", "A calculation may also rest on runs that weren't added for it."]}}